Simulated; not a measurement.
{"series": "TaBr4* → TaBr3* + Br*, on the clean faces of conductors", "what_changes": "the face", "about": "These values are gathered from the members' own records, and the series may have further members that aren't given here. A pair of members is compared in the methods that have both. The methods disagree on it if two put it in opposite orders, each by more than any stated margin, and it's otherwise too close to tell if one is within that margin. Signs are counted likewise. A percentage is null where the mean size is within the margin. Agreement between methods doesn't show that they're right.", "quantities": [{"quantity": "the reaction's energy, in eV", "methods_and_checks": ["Plane-wave PAW DFT. rev-vdW-DF2 made the structures and vibrations, from starts that learned potentials proposed, and r²SCAN+rVV10, optB88-vdW and RPBE are single points on those structures. optB88-vdW is close kin to rev-vdW-DF2, so their agreement shows little, and RPBE has no dispersion, so it binds large fragments too weakly. A star marks what is adsorbed. Each fragment is alone in its cell on a clean face, where a film that grows is crowded and rough. Energies are electronic, with no zero-point energy unless they say so. Against 9 binding energies of H, O and small molecules on Ru, Rh and Ir, derived from measurements, the mean absolute error was 0.33 eV (29% of the mean size) in rev-vdW-DF2, 0.49 (43%) in r²SCAN+rVV10, 0.33 (29%) in optB88-vdW and 0.29 (25%) in RPBE. In rev-vdW-DF2, all of them were too strong. RPBE's error is mostly that of NH₃ and two alkanes, which it binds too weakly or not at all. In rev-vdW-DF2, 7 differences between them of over 0.2 eV (0.61 on average) were 25% off, and 100% had the right sign. So rev-vdW-DF2 missed our pass mark (0.2 eV and 25%, with differences under 50% off and 85% right in sign). Trends between faces are barely tested. No measured case had a halogen, a precursor or a large ligand, or was on Mo or a compound. In all 26 whole reactions that were checked against tabulated enthalpies (of metal halides, carbonyls and RuO₄), all four methods put the way from the gaseous precursor to the film too far uphill, by a mean 1.6 to 1.9 eV a molecule (47% to 57% of the mean size). Their spread doesn't show this error, and how it's shared among the steps is unknown."], "members": [{"member": "Al₃Ta(110)", "rev-vdW-DF2": -0.06, "r²SCAN+rVV10": 0.01, "optB88-vdW": -0.09, "RPBE": -0.23}, {"member": "TaSi₂(10-12)", "note": "TaBr3* moves distant atoms of the slab by up to 0.9 Å, so its energy may include a change of the face itself.", "rev-vdW-DF2": -0.55, "r²SCAN+rVV10": -0.79, "optB88-vdW": -0.59, "RPBE": -0.58}, {"member": "ε-TaN(10-11)", "rev-vdW-DF2": -0.76, "r²SCAN+rVV10": -0.8, "optB88-vdW": -0.74, "RPBE": -0.64}], "agreement": {"margin": 0.05, "all methods but RPBE": {"on_each_member's_sign": {"agree": 2, "disagree": 0, "too_close_to_tell": 1}, "on_each_pair's_order": {"agree": 2, "disagree": 0, "too_close_to_tell": 1}}, "all methods": {"on_each_member's_sign": {"agree": 2, "disagree": 0, "too_close_to_tell": 1}, "on_each_pair's_order": {"agree": 2, "disagree": 0, "too_close_to_tell": 1}}, "r²SCAN+rVV10 against rev-vdW-DF2": {"on_each_member's_sign": {"agree": 2, "disagree": 0, "too_close_to_tell": 1}, "on_each_pair's_order": {"agree": 2, "disagree": 0, "too_close_to_tell": 1}, "mean_difference": -0.07, "mean_absolute_difference_as_percent_of_the_mean_size": 25.5, "mean_absolute_difference_in_changes_between_members_as_percent_of_their_mean_size": 44.3}, "optB88-vdW against rev-vdW-DF2": {"on_each_member's_sign": {"agree": 3, "disagree": 0}, "on_each_pair's_order": {"agree": 3, "disagree": 0}, "mean_difference": -0.0167, "mean_absolute_difference_as_percent_of_the_mean_size": 6.6, "mean_absolute_difference_in_changes_between_members_as_percent_of_their_mean_size": 8.6}, "RPBE against rev-vdW-DF2": {"on_each_member's_sign": {"agree": 3, "disagree": 0}, "on_each_pair's_order": {"agree": 3, "disagree": 0}, "mean_difference": -0.0267, "mean_absolute_difference_as_percent_of_the_mean_size": 23.4, "mean_absolute_difference_in_changes_between_members_as_percent_of_their_mean_size": 41.4}}}, {"quantity": "the barrier, as the rise from the reactants to the highest of them, the top and the products, in eV", "methods_and_checks": ["Plane-wave PAW DFT. rev-vdW-DF2 made the structures and vibrations, from starts that learned potentials proposed, and r²SCAN+rVV10, optB88-vdW and RPBE are single points on those structures. optB88-vdW is close kin to rev-vdW-DF2, so their agreement shows little, and RPBE has no dispersion, so it binds large fragments too weakly. A star marks what is adsorbed. Each fragment is alone in its cell on a clean face, where a film that grows is crowded and rough. Energies are electronic, with no zero-point energy unless they say so. Against 15 barriers of small molecules on Ru, Rh, Ir and NiAl, derived from measurements (three are those of functionals that match molecular beams, one of them RPBE), the mean absolute error was 0.41 eV (46% of the mean size) in rev-vdW-DF2, 0.50 (55%) in r²SCAN+rVV10, 0.35 (39%) in optB88-vdW and 0.16 (18%) in RPBE. On average rev-vdW-DF2 put the 7 from the gas 0.56 eV (77%) too low, the 5 splittings on the surface 0.29 eV (31%) too low and the 3 recombinations 0.28 eV (22%) too high. In rev-vdW-DF2, 29 differences between them of over 0.2 eV (0.87 on average) were 58% off, and 86% had the right sign. So rev-vdW-DF2 missed our pass mark (0.2 eV and 25%, with differences under 50% off and 85% right in sign). RPBE met it. Trends between faces are barely tested. No measured case had a halogen, a precursor or a large ligand, or was on Mo or a silicide. In all 26 whole reactions that were checked against tabulated enthalpies (of metal halides, carbonyls and RuO₄), all four methods put the way from the gaseous precursor to the film too far uphill, by a mean 1.6 to 1.9 eV a molecule (47% to 57% of the mean size). Their spread doesn't show this error, and how it's shared among the steps is unknown."], "members": [{"member": "Al₃Ta(110)", "rev-vdW-DF2": 0.35, "r²SCAN+rVV10": 0.38, "optB88-vdW": 0.34, "RPBE": 0.3}, {"member": "TaSi₂(10-12)", "note": "TaBr3* moves distant atoms of the slab by up to 0.9 Å, so its energy may include a change of the face itself.", "rev-vdW-DF2": 0.04, "r²SCAN+rVV10": 0.03, "optB88-vdW": 0.02, "RPBE": 0.0}, {"member": "ε-TaN(10-11)", "rev-vdW-DF2": 0.19, "r²SCAN+rVV10": 0.19, "optB88-vdW": 0.24, "RPBE": 0.33}], "agreement": {"margin": 0.05, "all methods but RPBE": {"on_each_member's_sign": {"agree": 2, "disagree": 0, "too_close_to_tell": 1}, "on_each_pair's_order": {"agree": 3, "disagree": 0}}, "all methods": {"on_each_member's_sign": {"agree": 2, "disagree": 0, "too_close_to_tell": 1}, "on_each_pair's_order": {"agree": 2, "disagree": 0, "too_close_to_tell": 1}}, "r²SCAN+rVV10 against rev-vdW-DF2": {"on_each_member's_sign": {"agree": 2, "disagree": 0, "too_close_to_tell": 1}, "on_each_pair's_order": {"agree": 3, "disagree": 0}, "mean_difference": 0.00667, "mean_absolute_difference_as_percent_of_the_mean_size": 6.9, "mean_absolute_difference_in_changes_between_members_as_percent_of_their_mean_size": 12.9}, "optB88-vdW against rev-vdW-DF2": {"on_each_member's_sign": {"agree": 2, "disagree": 0, "too_close_to_tell": 1}, "on_each_pair's_order": {"agree": 3, "disagree": 0}, "mean_difference": 0.00667, "mean_absolute_difference_as_percent_of_the_mean_size": 13.8, "mean_absolute_difference_in_changes_between_members_as_percent_of_their_mean_size": 22.6}, "RPBE against rev-vdW-DF2": {"on_each_member's_sign": {"agree": 2, "disagree": 0, "too_close_to_tell": 1}, "on_each_pair's_order": {"agree": 2, "disagree": 0, "too_close_to_tell": 1}, "mean_difference": 0.0167, "mean_absolute_difference_as_percent_of_the_mean_size": 39.7, "mean_absolute_difference_in_changes_between_members_as_percent_of_their_mean_size": 61.3}}}]}